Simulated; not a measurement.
{"film": "amorphous In–Ga oxide (In:Ga = 1:2)", "defect": "one added H", "method": "Plane-wave PAW DFT in VASP 6.6.1, with the potentials In_d, Ga_d_GW, Zn, O and H, at 450 eV, in a periodic amorphous cell of about 72 metal atoms, made self-consistent at the one k-point (¼, ¼, ¼). Each run begins with a rough one in PBEsol, which in a charged cell gives a BRMIX warning, as it starts from neutral atoms. Every run is a single point at a structure that r²SCAN relaxed in our DFT code, in a cell that a learned potential had quenched. A defect's structure is a minimum from a search about one site. It needn't be the lowest there, nor its charge the stable one. The cell has one defect for about 100 O, and a uniform background cancels any charge. Its O are matched to the perfect film's by the least movement, which also names any vacant site, and a distance from the defect is from the nearest of that site and its H. The O K edge is the absorption of X-rays by one O's 1s electron, in the dipole approximation, as the mean of three polarisations. The cell is made self-consistent, without spin, with a whole 1s electron or half of one taken from that O and from the cell, in the meta-GGA r²SCAN or LAK. With that density held, the empty levels are found at four special k-points. A line's energy is its level, plus the cost in total energy of the whole hole in the same functional, plus one constant for each method, which puts crystalline ZnO's highest peak at 537.6 eV, the median of seven published spectra, which span 1.1 eV. Lines are Gaussians, 1 eV wide at half height, and there are no vibrations or excitations of a second electron. Everything is for 528 to 548 eV. The edge is where the cross-section first reaches 0.25 Mb, the mean energy is weighted by it, and a peak is a maximum that stands out by 3% of the highest. An initial-state shift is the depth of r²SCAN's 1s level with no hole, less the mean in the perfect cell. For that, the levels of the half of the atoms that lie furthest from the defect are aligned with the perfect cell's. The O is the hydroxyl's, or at a vacancy the one within 4 Å whose level the vacancy changes most, up or down. It's compared with the O at the same site of the perfect film. A film's spectrum would be the mean over all its O. The initial-state shifts aren't corrected for the charged defect's periodic images or background. In, Ga and Zn count as bonded to O within 2.65, 2.35 and 2.5 Å, and to H within 2.45, 2.2 and 2.25, and H to O within 1.3.", "film's_making": "The film is modelled by 8 cubic, periodic and stoichiometric cells of 180 atoms, with no surface and no hydrogen of their own. A learned potential cooled each from a melt, at 10 K/ps from 1,900 to 700 K, at no pressure. r²SCAN relaxed the cells to zero pressure, though a cube keeps a shear stress of about 1 GPa, and aged them: it put a vacancy (neutral, and +2) or a proton at each O, or a hydride beside each metal atom, relaxed, undid that and relaxed again, and kept any form that was over 0.04 eV lower with no O–O or metal–metal bond. A wider search can still find lower ones. A sputtered or ALD film isn't made so, and its structure may differ.", "known_errors": "At three sites in r²SCAN with a whole hole, a 3×3×3 mesh in place of the four k-points changed the cross-section by 1% on average, and moved the edge and peaks by at most 0.1 eV, though a faint peak can come or go. No larger cell was tried, and no second code has repeated a spectrum.", "lab_check": "Six measured peaks of crystalline β-Ga₂O₃, In₂O₃ and Mg(OH)₂ were compared with our nearest ones. On the scale that we had fixed beforehand, from the highest peaks of ZnO and MgO, r²SCAN's with a whole hole were 1.0 eV off on average, or 30% of the peaks' spacing, which misses our bar of 15%. That matched different peaks of MgO, so after seeing the spectra we set the scale here on ZnO alone. On it the miss is 0.5 eV (15%) with a whole hole in either functional, which is no fresh test. Half a hole does as well on the oxides, but gives no separate first peak in the hydroxide. The heights weren't checked, and we found no measured spectrum of a film like these or of a defect.", "series": "O K edges: added H atoms in amorphous In–Ga oxide (In:Ga = 1:2)", "cell": {"name": "cell 8, site 147", "atoms_with_no_defect": "In24 Ga48 O108", "side_Å": 13.18, "film's_density_g/cm³": 5.82}, "charge": "+1", "hydrogen_is": "a hydroxyl", "atoms_within_4_Å_of_the_defect_or_described_below,_by_their_numbers_in_this_cell,_xyz_in_Å": "H 180: 0.00 0.00 0.00; O 136: -0.56 -0.40 -0.69; O 76: 1.49 0.54 1.27; Ga 67: -0.61 -2.25 -0.72; O 142: -0.72 2.41 -0.50; In 13: -0.69 1.10 -2.23; In 21: 2.21 -1.40 0.70; O 102: 0.46 -2.62 0.69; O 138: -1.14 0.77 2.68; In 20: -2.05 1.97 1.00; O 80: 2.50 -0.89 -1.44; O 147: 1.33 1.62 -2.18; Ga 25: 0.65 0.55 2.96; O 84: -3.19 0.78 -0.34; Ga 34: 2.54 2.11 1.22; O 109: -2.37 -2.71 -0.52; Ga 29: 3.03 0.96 -1.83; O 98: -0.21 -0.52 -3.63; O 112: -0.28 -2.99 -2.36; O 118: 1.02 -1.11 3.65; Ga 50: 0.18 3.95 -0.23; O 130: 1.35 3.55 1.23", "O": "atom 136", "is": "a hydroxyl's O", "neighbours_(and_how_many_O_each_metal_has)": "Ga at 1.85 Å (4 O), In at 2.15 Å (6 O); H at 0.974 Å", "from_the_defect_Å": 0.97, "in_the_perfect_film": "Ga at 1.80 Å (4 O), In at 2.10 Å (5 O), In at 2.31 Å (6 O)", "moved_from_there_Å": 0.3, "initial-state_shift_in_r²SCAN_eV": 1.06, "of_which_the_change_from_the_perfect_film_eV": 1.39, "absorption_in_the_perfect_film": {"cross-section_in_Mb_at_every_0.5_eV_from_528_eV": {"r²SCAN, whole hole": "0.00 0.00 0.00 0.00 0.00 0.01 0.06 0.14 0.30 0.57 0.90 1.10 0.96 0.72 0.62 0.63 0.63 0.71 0.93 1.01 0.83 0.71 0.68 0.60 0.50 0.40 0.34 0.32 0.34 0.39 0.42 0.38 0.31 0.30 0.31 0.32 0.32 0.31 0.32 0.38 0.41", "r²SCAN, half a hole": "0.00 0.00 0.00 0.00 0.01 0.03 0.08 0.17 0.30 0.47 0.73 0.96 0.97 0.85 0.76 0.70 0.68 0.80 1.06 1.11 1.01 1.01 0.96 0.81 0.68 0.56 0.45 0.42 0.46 0.51 0.51 0.43 0.37 0.36 0.36 0.36 0.34 0.34 0.39 0.43 0.43", "LAK, whole hole": "0.00 0.00 0.00 0.00 0.00 0.02 0.07 0.15 0.30 0.56 0.91 1.11 0.95 0.72 0.64 0.63 0.62 0.70 0.92 0.95 0.78 0.67 0.62 0.55 0.47 0.39 0.34 0.31 0.34 0.38 0.42 0.39 0.32 0.30 0.30 0.30 0.30 0.30 0.32 0.38 0.40"}, "peaks_in_eV_(and_Mb)": {"r²SCAN, whole hole": "533.5 (1.10), 537.3 (1.02), 543.0 (0.42)", "r²SCAN, half a hole": "533.7 (0.99), 537.3 (1.13), 542.7 (0.53)", "LAK, whole hole": "533.5 (1.11), 537.3 (0.98), 543.1 (0.42)"}, "edge_eV": {"r²SCAN, whole hole": 531.87, "r²SCAN, half a hole": 531.82, "LAK, whole hole": 531.85}, "mean_energy_eV": {"r²SCAN, whole hole": 538.34, "r²SCAN, half a hole": 538.64, "LAK, whole hole": 538.31}}, "absorption_with_the_defect": {"cross-section_in_Mb_at_every_0.5_eV_from_528_eV": {"r²SCAN, whole hole": "0.00 0.00 0.00 0.00 0.00 0.00 0.00 0.00 0.00 0.01 0.04 0.10 0.24 0.51 0.73 0.89 1.09 1.11 1.14 1.29 1.33 1.22 1.10 1.02 0.86 0.67 0.58 0.57 0.56 0.52 0.40 0.34 0.33 0.34 0.36 0.35 0.34 0.36 0.36 0.35 0.33", "r²SCAN, half a hole": "0.00 0.00 0.00 0.00 0.00 0.00 0.00 0.00 0.00 0.01 0.04 0.10 0.21 0.35 0.46 0.56 0.62 0.60 0.66 0.85 1.11 1.35 1.55 1.59 1.34 1.05 0.93 0.93 0.92 0.75 0.55 0.47 0.46 0.47 0.44 0.42 0.43 0.44 0.43 0.41 0.40", "LAK, whole hole": "0.00 0.00 0.00 0.00 0.00 0.00 0.00 0.00 0.00 0.01 0.04 0.10 0.22 0.46 0.72 0.95 1.16 1.16 1.13 1.24 1.28 1.15 1.01 0.97 0.86 0.68 0.56 0.54 0.55 0.53 0.43 0.35 0.33 0.34 0.36 0.35 0.34 0.34 0.34 0.34 0.32"}, "peaks_in_eV_(and_Mb)": {"r²SCAN, whole hole": "537.8 (1.33)", "r²SCAN, half a hole": "539.3 (1.61)", "LAK, whole hole": "536.2 (1.19), 537.8 (1.28)"}, "edge_eV": {"r²SCAN, whole hole": 534.01, "r²SCAN, half a hole": 534.15, "LAK, whole hole": 534.08}, "mean_energy_eV": {"r²SCAN, whole hole": 539.5, "r²SCAN, half a hole": 540.35, "LAK, whole hole": 539.48}}, "change_from_the_perfect_film_eV": {"edge": {"r²SCAN, whole hole": 2.15, "r²SCAN, half a hole": 2.34, "LAK, whole hole": 2.23}, "mean energy": {"r²SCAN, whole hole": 1.15, "r²SCAN, half a hole": 1.71, "LAK, whole hole": 1.17}}, "run_times": ["r²SCAN ground state, with core levels and field gradients, in VASP, 2 runs (180 to 181 atoms): 735 to 852 s each on 16 vCPUs (AMD EPYC).", "r²SCAN single point with a core hole, and its absorption at that density, in VASP, 2 runs (180 to 181 atoms): 1,702 to 2,054 s each on 16 vCPUs (Intel Xeon).", "r²SCAN single point with half a core hole, and its absorption at that density, in VASP, 2 runs (180 to 181 atoms): 2,486 to 3,968 s each on 16 vCPUs (AMD EPYC, Intel Xeon).", "LAK single point with a core hole, and its absorption at that density, in VASP, 2 runs (180 to 181 atoms): 1,520 to 15,384 s each on 16 vCPUs (AMD EPYC).", "LAK ground state, with core levels and field gradients, in VASP, 2 runs (180 to 181 atoms): 830 to 991 s each on 16 vCPUs (Intel Xeon)."]}